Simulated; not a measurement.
{"material": "WSiGeN₄ (N–Si–N–W–N–Ge–N from the bottom) on MoSi₂N₄, antiparallel", "series": ["One layer on MoSi₂N₄, antiparallel, on a common lattice: the upper layer changes", "WSiGeN₄ (N–Si–N–W–N–Ge–N from the bottom) on one layer, antiparallel, on a common lattice: the lower layer changes"], "method": "Plane-wave PAW DFT in VASP, with static nuclei and a dipole correction, for a free-standing stack. It's relaxed in r²SCAN+rVV10 at 550 eV and 15×15 k-points, and again in each of rev-vdW-DF2, optB86b-vdW and LDA, on that method's own lattice. The layers are strained to one lattice, at which their tensions cancel, so there is no moiré. HSE06-D3(BJ) gives single points on the r²SCAN+rVV10 structures, at 450 eV and 6×6 k-points. Levels are generalised Kohn–Sham ones, on the mesh and the lines of symmetry, or for HSE06 on its mesh and at the main method's edges and valleys. Spin–orbit coupling is left out unless it's named, and starts with spin were tried in r²SCAN+rVV10. Each layer's type of structure is assumed, and it may never have been made in that form. The whole upper layer is shifted along the cell's long diagonal, and at each shift only its mean place in the plane is held. Each stacking keeps its symmetry, which in the hollows is threefold. Barriers and stresses are read from a Fourier series through those energies and slopes. Real bilayers switch by moving their walls, so the barrier gives no coercive field. The FFT grids are set by hand, so that compared runs share them, and VASP warns wherever one is under its accurate size.", "definitions": "In the eclipsed stacking the facing anions lie over each other, and the hollow ones are a third and two thirds of the cell's long diagonal from it. A stacking's letters are its planes' sites from the bottom, with capitals for the anions and a space between layers. Two layers are parallel if the sites run the same way from the first plane of each to its second. The binding energy is against the layers alone on the same lattice, per area of one interface, and a spacing is between the facing planes of atoms. The potential's step is the electrostatic potential in the vacuum above less that below, and so is positive where the dipole points up. An electron's vacuum level is that much higher below than above. The polarisation is the dipole per area, which is ε₀ times the step. The moved electrons are those that cross the middle of a gap as the layers are put together.", "known_errors": ["Against measurements, r²SCAN+rVV10's mean absolute error, as a share of their mean, is 16% for the steps of BN's and four dichalcogenides' parallel stacks of 2 to 6 layers (chiefly Wang et al., arXiv:2108.07659, and Cao et al., arXiv:2407.20303; 14 values, mostly too low; 18% in changes between like cases, with 13 of 16 the right way; mark met); 2.8% for a BN bilayer's steps up to 1.7 GPa (arXiv:2609.30491; 5 values, mostly too high; 13% in changes between like cases, with 10 of 10 the right way; mark met); 6% for the splittings at K between the layers of WSe₂ (2 values; 36% in changes between like cases, with 1 of 1 the right way; mark met); 7% for bilayers' shear modes (10 values, mostly too low; 29% in changes between like cases, with 4 of 4 the right way; mark met); 6% for their breathing modes (7 values, mostly too low; 48% in changes between like cases, with 5 of 5 the right way; mark met); 51% for a shear wall's width in WS₂ (Weston et al., arXiv:1911.12664, who don't define it; 1 value, too high; mark missed); 0.3% for hexagonal layers' lattice constants, against their bulk crystals' (11 values, mostly too high; 2.2% in changes between like cases, with 53 of 53 the right way; mark met); 1.6% for the distances between layers' middles, against their bulk crystals' (13 values, mostly too high; 3.4% in changes between like cases, with 67 of 67 the right way; mark met). The marks are our own, and were set beforehand.", "Barriers and binding energies weren't checked against measurements. In an early sample of these bilayers, the bridge's energy differs from the RPA's by 6% (40 cases, and 30% at worst) in r²SCAN+rVV10, and by 77% (40 cases, mostly above, and 124% at worst) in HSE06-D3(BJ). Neither the RPA nor HSE06-D3(BJ) has its own spacings, on which that energy depends steeply.", "The LDA has no long-range dispersion. Its binding energies in an early sample of bilayers differ from r²SCAN+rVV10's by 34% (144 cases, mostly below, and 50% at worst).", "In an early sample, Quantum ESPRESSO differs from VASP by 7% (47 cases, mostly below, and at worst −9.9 against +1.9 mV) in the step, and 11% (56 cases, mostly below, and 18% at worst) in the bridge's energy. Each such percentage is the sum of the differences' sizes over the sum of the values'. A later case can differ by more than the sample's worst.", "A Janus layer's own step differs between the codes through Quantum ESPRESSO's potentials, which were made for PBE. In one MoSSe layer its step is 11% under VASP's with PseudoDojo's and 5% over with SG15's, while harder potentials move VASP's by under 2%.", "Band edges and gaps weren't checked against measurements. These methods' gaps, HSE06's included, are usually under a free layer's quasiparticle gap."], "layers_from_the_bottom": [{"layer": "MoSi₂N₄", "structure": "of MoSi₂N₄'s type", "r²SCAN+rVV10": {"own_lattice_constant_A": 2.891, "strain_percent": 0.9, "size_of_its_own_step_V": 0.0}}, {"layer": "WSiGeN₄ (N–Si–N–W–N–Ge–N from the bottom)", "structure": "of MoSi₂N₄'s type", "r²SCAN+rVV10": {"own_lattice_constant_A": 2.945, "strain_percent": -0.94, "size_of_its_own_step_V": 0.557}}], "symmetry": "The two hollow stackings aren't related by symmetry, so they can differ in energy, and their dipoles needn't be opposite.", "lattice_constant_A": {"r²SCAN+rVV10": 2.917, "rev-vdW-DF2": 2.93, "optB86b-vdW": 2.929, "LDA": 2.905}, "binding_energy_in_the_lower_hollow_meV_per_A2": {"r²SCAN+rVV10": 29.81, "LDA": 12.86}, "stackings": {"first hollow": {"sites": "AbBcBbA BaAcAaB", "spacing_A": {"r²SCAN+rVV10": 2.883, "rev-vdW-DF2": 2.877, "optB86b-vdW": 2.87, "LDA": 2.829}, "potential's_step_mV": {"r²SCAN+rVV10": -556.7, "rev-vdW-DF2": -548.9, "optB86b-vdW": -545.3, "LDA": -543.2, "HSE06-D3(BJ)": -562.2}, "upward_force_left_on_the_upper_layer_eV_per_A_per_cell": {"HSE06-D3(BJ)": -0.09}, "electrons_moved_up_1e12_per_cm2": {"r²SCAN+rVV10": [-0.02]}, "shear_mode_of_rigid_layers_per_cm": {"r²SCAN+rVV10": 23.4, "rev-vdW-DF2": 22.8, "optB86b-vdW": 22.9, "LDA": 24.0}, "breathing_mode_of_rigid_layers_per_cm": {"r²SCAN+rVV10": 32.5, "rev-vdW-DF2": 31.0, "optB86b-vdW": 31.2, "LDA": 29.0}, "gap_eV": {"r²SCAN+rVV10": 1.447, "rev-vdW-DF2": 1.341, "rev-vdW-DF2 with spin–orbit coupling": 1.348, "optB86b-vdW": 1.343, "LDA": 1.335, "HSE06": 1.809}, "valence_and_conduction_edges_against_the_vacuum_above_eV": {"r²SCAN+rVV10": [-5.684, -4.236], "rev-vdW-DF2": [-5.836, -4.495], "rev-vdW-DF2 with spin–orbit coupling": [-5.847, -4.499], "optB86b-vdW": [-5.792, -4.449], "LDA": [-5.807, -4.472], "HSE06": [-5.993, -4.184]}, "their_places": {"r²SCAN+rVV10": ["Γ, with 4% and 96% on the layers from the bottom", "K, with 100% and 0% on the layers from the bottom"], "rev-vdW-DF2 with spin–orbit coupling": ["0.03 of the way from Γ to K, with 6% and 94% on the layers from the bottom", "K, with 100% and 0% on the layers from the bottom"], "HSE06": ["Γ, with 2% and 98% on the layers from the bottom", "K, with 100% and 0% on the layers from the bottom"]}}, "second hollow": {"sites": "AbBcBbA CbBaBbC", "energy_over_the_first_hollow_meV_per_cell": {"r²SCAN+rVV10": 44.37, "rev-vdW-DF2": 43.0, "optB86b-vdW": 42.83, "LDA": 44.64, "HSE06-D3(BJ)": 66.09}, "spacing_A": {"r²SCAN+rVV10": 3.128, "rev-vdW-DF2": 3.13, "optB86b-vdW": 3.118, "LDA": 3.188}, "potential's_step_mV": {"r²SCAN+rVV10": -556.0, "rev-vdW-DF2": -548.6, "optB86b-vdW": -545.7, "LDA": -542.9, "HSE06-D3(BJ)": -561.6}, "upward_force_left_on_the_upper_layer_eV_per_A_per_cell": {"HSE06-D3(BJ)": -0.06}, "electrons_moved_up_1e12_per_cm2": {"r²SCAN+rVV10": [-0.02]}, "shear_mode_of_rigid_layers_per_cm": {"r²SCAN+rVV10": 8.7, "rev-vdW-DF2": 8.0, "optB86b-vdW": 8.3, "LDA": 5.9}, "breathing_mode_of_rigid_layers_per_cm": {"r²SCAN+rVV10": 28.1, "rev-vdW-DF2": 27.1, "optB86b-vdW": 27.6, "LDA": 21.2}, "gap_eV": {"r²SCAN+rVV10": 1.457, "rev-vdW-DF2": 1.352, "rev-vdW-DF2 with spin–orbit coupling": 1.359, "optB86b-vdW": 1.353, "LDA": 1.35, "HSE06": 1.818}, "valence_and_conduction_edges_against_the_vacuum_above_eV": {"r²SCAN+rVV10": [-5.693, -4.236], "rev-vdW-DF2": [-5.846, -4.495], "rev-vdW-DF2 with spin–orbit coupling": [-5.858, -4.499], "optB86b-vdW": [-5.802, -4.449], "LDA": [-5.822, -4.472], "HSE06": [-6.001, -4.183]}, "their_places": {"r²SCAN+rVV10": ["Γ, with 2% and 98% on the layers from the bottom", "K, with 100% and 0% on the layers from the bottom"], "rev-vdW-DF2 with spin–orbit coupling": ["0.03 of the way from Γ to K, with 4% and 96% on the layers from the bottom", "K, with 100% and 0% on the layers from the bottom"], "HSE06": ["Γ, with 1% and 99% on the layers from the bottom", "K, with 100% and 0% on the layers from the bottom"]}}, "bridge": {"sites": "midway between the hollows", "energy_over_the_first_hollow_meV_per_cell": {"r²SCAN+rVV10": 36.88, "LDA": 36.11, "HSE06-D3(BJ)": 53.95}, "spacing_A": {"r²SCAN+rVV10": 3.088, "LDA": 3.112}, "potential's_step_mV": {"r²SCAN+rVV10": -558.3, "LDA": -542.3, "HSE06-D3(BJ)": -563.2}, "upward_force_left_on_the_upper_layer_eV_per_A_per_cell": {"HSE06-D3(BJ)": -0.069}}, "eclipsed": {"sites": "AbBcBbA AcCbCcA", "energy_over_the_first_hollow_meV_per_cell": {"r²SCAN+rVV10": 86.27, "rev-vdW-DF2": 79.04, "optB86b-vdW": 80.44, "LDA": 66.96, "HSE06-D3(BJ)": 122.88}, "spacing_A": {"r²SCAN+rVV10": 3.487, "rev-vdW-DF2": 3.478, "optB86b-vdW": 3.463, "LDA": 3.62}, "potential's_step_mV": {"r²SCAN+rVV10": -556.5, "rev-vdW-DF2": -547.7, "optB86b-vdW": -545.2, "LDA": -542.8, "HSE06-D3(BJ)": -561.3}, "upward_force_left_on_the_upper_layer_eV_per_A_per_cell": {"HSE06-D3(BJ)": -0.065}}}, "sliding_between_the_hollows": {"change_in_the_step_from_the_first_to_the_second_mV": {"r²SCAN+rVV10": 0.8, "rev-vdW-DF2": 0.3, "optB86b-vdW": -0.4, "LDA": 0.3, "HSE06-D3(BJ)": 0.6}, "half_the_change_in_polarisation_pC_per_m": {"r²SCAN+rVV10": 0.003, "rev-vdW-DF2": 0.001, "optB86b-vdW": 0.002, "LDA": 0.001, "HSE06-D3(BJ)": 0.003}, "methods_agree_on_that_change's_sign": "too small to tell", "methods_agree_on_the_lower_hollow": "yes", "barrier_from_the_lower_hollow_meV_per_cell": {"r²SCAN+rVV10": 44.97, "LDA": 44.84}, "barrier_from_the_lower_hollow_meV_per_A2": {"r²SCAN+rVV10": 6.102, "LDA": 6.136}, "barrier_from_the_higher_hollow_meV_per_cell": {"r²SCAN+rVV10": 0.6, "LDA": 0.2}, "largest_shear_stress_out_of_the_lower_hollow_MPa": {"r²SCAN+rVV10": 1275.0, "rev-vdW-DF2": 1196.0, "optB86b-vdW": 1203.0, "LDA": 1277.0}}, "r²SCAN+rVV10_along_the_long_diagonal": {"shift_from_the_eclipsed_stacking_A": [0.0, 0.842, 1.684, 2.105, 2.526, 2.947, 3.368, 4.21], "energy_meV_per_cell": [86.27, 56.54, 0.0, 15.59, 36.88, 44.78, 44.37, 65.18], "spacing_A": [3.487, 3.225, 2.883, 2.964, 3.088, 3.134, 3.128, 3.294], "potential's_step_mV": [-556.5, -555.7, -556.7, -556.1, -558.3, -555.8, -556.0, -556.8]}, "r²SCAN+rVV10_structure_in_the_first_hollow": {"cell_A": [[2.5262, -1.4585, 0.0], [2.5262, 1.4585, 0.0], [0.0, 0.0, 32.0]], "fractional_positions": {"N": "0.0000 0.0000 0.2345; 0.3333 0.3333 0.3039; 0.3333 0.3333 0.3813; 0.0000 0.0000 0.4505; 0.3333 0.3333 0.5406; 0.0000 0.0000 0.6098; 0.0000 0.0000 0.6877; 0.3333 0.3333 0.7656", "Si": "0.3333 0.3333 0.2496; 0.3333 0.3333 0.4355; 0.0000 0.0000 0.5556", "Mo": "0.6667 0.6667 0.3426", "W": "0.6667 0.6667 0.6488", "Ge": "0.0000 0.0000 0.7455"}}, "run_times": ["r²SCAN+rVV10 relaxation in VASP, 16 runs (7 to 14 atoms): 118 to 2,815 s each on 16 vCPUs (AMD EPYC, Intel Xeon).", "r²SCAN+rVV10 relaxation in VASP, 7 runs (14 atoms): 1,054 to 2,013 s each on 32 vCPUs (AMD EPYC, Intel Xeon).", "r²SCAN+rVV10 single point and bands in VASP, 2 runs (14 atoms): 307 to 412 s each on 32 vCPUs (AMD EPYC).", "r²SCAN+rVV10 single points in VASP, 2 runs (14 atoms): 1,065 to 1,974 s each on 16 vCPUs (AMD EPYC).", "rev-vdW-DF2 relaxation in VASP, 6 runs (7 atoms): 123 to 334 s each on 8 vCPUs (AMD EPYC).", "rev-vdW-DF2 relaxation in VASP, 12 runs (7 to 14 atoms): 178 to 1,655 s each on 16 vCPUs (AMD EPYC, Intel Xeon).", "rev-vdW-DF2 single point and bands in VASP, 2 runs (14 atoms): 264 to 337 s each on 32 vCPUs (AMD EPYC).", "rev-vdW-DF2 single point and bands with spin–orbit coupling in VASP, 2 runs (14 atoms): 1,218 to 1,672 s each on 32 vCPUs (AMD EPYC).", "rev-vdW-DF2 single points in VASP, 2 runs (14 atoms): 540 to 818 s each on 16 vCPUs (AMD EPYC).", "optB86b-vdW relaxation in VASP, 6 runs (7 atoms): 128 to 427 s each on 8 vCPUs (AMD EPYC).", "optB86b-vdW relaxation in VASP, 12 runs (7 to 14 atoms): 184 to 1,086 s each on 16 vCPUs (AMD EPYC, Intel Xeon).", "optB86b-vdW single point and bands in VASP, 2 runs (14 atoms): 188 to 194 s each on 32 vCPUs (AMD EPYC).", "optB86b-vdW single points in VASP, 2 runs (14 atoms): 680 to 704 s each on 16 vCPUs (AMD EPYC).", "LDA relaxation in VASP, 6 runs (7 atoms): 62 to 341 s each on 8 vCPUs (AMD EPYC).", "LDA relaxation in VASP, 12 runs (7 to 14 atoms): 165 to 2,696 s each on 16 vCPUs (AMD EPYC, Intel Xeon).", "LDA single point and bands in VASP, 2 runs (14 atoms): 153 to 185 s each on 32 vCPUs (AMD EPYC).", "LDA single points in VASP, 2 runs (14 atoms): 709 to 1,509 s each on 16 vCPUs (AMD EPYC).", "HSE06-D3(BJ) single point in VASP, 4 runs (14 atoms): 1,189 to 2,239 s each on 32 vCPUs (AMD EPYC, Intel Xeon).", "r²SCAN+rVV10 single points with spin in VASP, 2 runs (14 atoms): 1,155 to 1,526 s each on 16 vCPUs (AMD EPYC).", "r²SCAN+rVV10 single points of the layers, together and alone, in VASP, 2 runs (14 atoms): 537 to 551 s each on 16 vCPUs (AMD EPYC, Intel Xeon)."]}